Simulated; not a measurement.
{"formula": "Ag3Al5", "space_group": "C2/m", "property": "optical response and colour of a metal", "method": {"name": "r²SCAN", "program": "dft", "known_error": "In our tests on 21 metals, its reflectance near 633 nm missed the measured one by 4 percentage points in the median, but by 19 to 28 in copper, TiN and AuAl₂, and in an earlier test by 38 in VN."}, "notes": ["The spectrum is that of independent particles, without local fields or spin–orbit coupling. The free electrons' damping isn't calculated, but taken as 0.1 eV. The transitions between bands are smeared by 0.1 eV, and their lifetimes, which would smooth peaks and dips, are left out.", "A reflectance is a flat surface's at normal incidence, and the colour is that of its mirror reflection in daylight. They and ε are means over polarisations. The film is free-standing and has that mean ε, and the sunlight is AM1.5G. The sphere is far smaller than the wavelength, and a value for a range is a mean over photon energy.", "r²SCAN puts the filled d bands of Ag too high, so any transitions from them begin too low, in a true metal by some tenths of an eV.", "The lowest plasmon is taken as the first energy at which ε₁ rises through zero with an ε₂ under 2, or under 5 if that zero is sharp. The strongest peak of energy loss can lie far higher. Over 8 eV ε₁ often grazes zero, so the plasmon can be many eV wide, and another zero could have counted. Its energy hasn't been tested against measurement."], "caution": "The crystal's structure or ground state is in some doubt; see the notes after the results.", "values": {"unscreened_plasma_energy_of_free_electrons_eV": 7.24, "least_unscreened_plasma_energy_over_polarisations_eV": 6.39, "polarisation_of_plasmon_and_onset": "in the direction in which the crystal conducts best", "lowest_plasmon_eV": 13.71, "interband_onset_eV": null, "reflectance_percent": {"450 nm": 76, "550 nm": 75, "633 nm": 78, "650 nm": 79}, "permittivity_at_633_nm": {"ε1": -23, "ε2": 21}, "interband_ε2": {"0.5 eV": 139, "0.75 eV": 105, "1 eV": 62, "1.25 eV": 40, "1.5 eV": 29, "2 eV": 20, "3 eV": 12, "5 eV": 2.9}, "plasmonic_quality_−ε1/ε2_at_633_nm": 1.1, "colour_CIELAB": {"L*": 90, "a*": 1, "b*": 0, "C*": 1}, "sunlight_absorbed_by_an_opaque_piece_percent": 19, "daylight_through_a_10_nm_film_percent": 16, "width_of_hyperbolic_range_eV": 0.0, "absorption_of_a_small_sphere_in_water_um2_per_um3": {"400 to 700 nm": 8.9, "700 to 1350 nm": 1.8}, "mean_interband_ε2_from_800_to_2500_nm": 71}, "structure": {"cell": {"a": 12.233, "b": 2.933, "c": 9.025, "beta": 125.78}, "sites": [["Ag", "2a", 0, 0, 0], ["Ag", "4i", 0.2431, 0, 0.7459], ["Al", "2d", 0, 0.5, 0.5], ["Al", "4i", 0.1266, 0, 0.3746], ["Al", "4i", 0.3788, 0, 0.1264]], "relaxed_in": "r²SCAN", "starting_structure": "a calculated one from the Alexandria database"}, "ground_state": {"method": "r²SCAN", "program": "dft", "energy_above_hull_meV_per_atom": 36, "magnetic_order": "none"}, "notes_on_the_results": {"notes": ["The free electrons' plasma energy is 7.24 eV (8.1 along b, 7.2 perpendicular to the bc plane and 6.4 along c). The plasmon is given for light polarised in the direction in which the crystal conducts best. With the transitions between bands, the lowest plasmon lies at 13.71 eV, where that polarisation's ε₁ rises through zero and ε₂, with the free electrons' part, is 0.85.", "For light polarised in the direction in which the crystal conducts best, the ε₂ of the transitions between bands is already over 1 at 0.3 eV, the lowest energy that is looked at, so no onset is given. A clear window, in which it stays under 1 just above the plasmon, is looked for only where the plasmon lies under 5 eV.", "At 633 nm, by axis, ε is −27 + 19i at 55° from a, −26 + 16i along b and −14 + 28i at 20° from c. Depending on the polarisation, the reflectance runs from 70 to 83%, a contrast of 14 points by the unrounded values.", "The absorption of a small sphere of it in water has no strong, clear peak between 0.5 and 5 eV, but rises to 130 μm² per μm³ by 5 eV. The sphere's plasmon needs ε₁ near −3.5 and a small ε₂.", "The remaining notes are on the crystal's structure and ground state.", "Another structure of this formula, one from Alexandria in space group Cm, lies 25 meV per atom below the crystal."]}, "run_times": {"this_property": ["r²SCAN single point with independent-particle optics (8 atoms, 450 k-points, 79 bands, k·p interpolation between the k-points): 1.7 min on 4 vCPUs (Intel Xeon)."]}}